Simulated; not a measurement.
{"formula": "KNa2VF6", "space_group": "P2_1/c", "property": "refractive index and optical absorption", "method": {"name": "r²SCAN+U by independent particles, moved to HSE06's gap, without excitons, local fields, phonons or spin–orbit coupling", "program": "dft", "known_error": "We have no test on magnets, and in our tests on 54 other crystals with direct gaps over 1.2 eV, it missed the refractive index measured below the gap by 3% on average."}, "notes": ["In a magnet one shift for all transitions is crude, and those within an ion's own shell, which colour many such crystals, are missing.", "The onsets share the error of HSE06's gap. In our tests on 44 magnetic insulators of 3d metals, HSE06 missed the measured gap, mostly an edge of absorption, by 0.7 eV on average, and was usually too wide.", "The remaining notes are on the crystal's structure and ground state.", "In our tests on five chlorides and bromides, the gap in r²SCAN with a U was up to 1.5 eV too narrow. We have tested no fluoride, whose gap may be several eV too narrow.", "r²SCAN+U can choose the wrong magnetic order, or give one to a crystal that really has none."], "caution": "The crystal's structure or ground state is in some doubt; see the notes after the results.", "structure": {"cell": {"a": 5.654, "b": 6.085, "c": 9.945, "beta": 123.82}, "sites": [["K", "2a", 0, 0, 0], ["Na", "4e", 0.2162, 0.0271, 0.7158], ["V", "2d", 0.5, 0, 0.5], ["F", "4e", 0.1798, 0.1448, 0.4795], ["F", "4e", 0.2374, 0.7585, 0.3737], ["F", "4e", 0.43, 0.1393, 0.3028]], "relaxed_in": "r²SCAN+U (U = 1 eV on V)", "starting_structure": "a calculated one from the Alexandria database"}, "values": {"refractive_index_at_long_wavelengths": 1.41, "electronic_permittivity": 1.98, "refractive_index_at_589_nm": 1.41, "refractive_index_at_589_nm_by_polarisation": {"nearly perpendicular to the ab plane": 1.41, "along b": 1.41, "at 4° from a": 1.42}, "birefringence_at_long_wavelengths": 0.011, "birefringence_at_589_nm": 0.012, "abbe_number": 79, "onset_of_direct_absorption_at_1_per_μm_eV": 7.4, "onset_above_band_gap_eV": 3.72, "onset_of_direct_absorption_at_10_per_μm_eV": 7.61, "direct_absorption_at_589_nm_per_μm": 0, "efficiency_of_an_ideal_solar_cell_0.5_μm_thick_by_direct_absorption_percent": 0.1}, "ground_state": {"method": "r²SCAN+U", "program": "dft", "energy_above_hull_meV_per_atom": 44, "magnetic_order": "ferromagnetic", "kind_of_order_is_decided_in_this_method": false}, "notes_on_the_results": {"notes": ["Every transition is moved up by 1.83 eV, which makes the least direct gap 3.71 eV, as in HSE06. The band gap in HSE06 is 3.67 eV, and without phonons nothing is absorbed between the two.", "The transition across r²SCAN+U's least direct gap, at Γ, is forbidden or nearly so: its Kane energy 2|p|²/m is under 0.01 eV. No transition at that point up to 3.0 eV higher has a mean Kane energy of 1 eV.", "Direct absorption that is under 1 per μm, but can still matter in a thick piece, begins at the least direct gap of 3.71 eV.", "Some polarisation reaches 1 per μm at 7.31 eV, and at 7.43 eV all of them do, a spread of 0.12 eV. The first polarisation lies at 57° from c and the last at 15° from c, 42° apart. In between, the strongest absorption falls back to 0.61 per μm, at 7.37 eV.", "Up to 11 eV, the mean ε₂, smoothed by 0.1 eV, has peaks of 0.61 at 7.8 eV, 0.58 at 9.0 eV and 2.2 at 10.1 eV.", "The remaining notes are on the crystal's structure and ground state.", "The magnetic order is undecided, since the lowest states are too close to rank with confidence.", "The gap depends on the order: in r²SCAN+U and on the same k-points, another state, with opposed spins and no net moment, has a gap that is 0.06 eV wider."]}, "run_times": {"this_property": ["HSE06 single point with band energies (20 atoms, 30 k-points, bands at 7 k-points, spin-polarised): 1.7 min on 16 vCPUs (Intel Xeon).", "r²SCAN+U single point with independent-particle optics (20 atoms, 144 k-points, 36-point k-mesh for the optics, 155 bands, k·p interpolation between the k-points, spin-polarised): 22 s on 16 vCPUs (AMD EPYC).", "r²SCAN+U single point with independent-particle optics (20 atoms, 144 k-points, 1 k-point for the optics, 39 empty bands, spin-polarised): 95 s on 16 vCPUs (Intel Xeon).", "Together these used 58 vCPU-minutes."]}}